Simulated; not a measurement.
{"conductor": "Ir (fcc)", "boundary": "Σ11 (113)[1-10] symmetric tilt boundary", "disorientation_deg": 50.5, "guest": "O", "series": ["The resistance that guests add to the Σ11 (113)[1-10] symmetric tilt boundary of Ir (fcc)", "The resistance that O adds to conductors' grain boundaries"], "method": "Landauer transmission at zero bias between two semi-infinite perfect crystals, from plane-wave PAW DFT in our DFT code, in r²SCAN, PBEsol, LAK (the meta-GGA of Lebeda, Aschebrock and Kümmel) and PBEsol+SOC (with spin–orbit coupling), all on one structure. The junction's potential comes from a slab of 43 atoms, with about 15 Å or more of each crystal, k-points that span 38 Å or more, a Gaussian smearing of 0.1 eV and no search for lower electronic states. The program then solved that slab again with Fermi–Dirac occupations at 300 K, on k-points that it chose for an error of 1% in the resistance (760 inequivalent ones in r²SCAN, where the table of runs counts the first run's). Each crystal's potential comes from a bulk run of its own. The plane waves fade out smoothly around 570 eV in r²SCAN, 510 eV in PBEsol, 570 eV in LAK and 510 eV in PBEsol+SOC. The conductance per area, G, is averaged over the electrons' energies at 300 K, with the atoms at rest, and is summed over 1,162 inequivalent k-points in r²SCAN, which the program refined. With G₁ and G₂ the perfect crystals' ballistic conductances, the specific resistance is 1/G − (1/G₁ + 1/G₂)/2, a formula that takes the arriving electrons' directions to be randomised. 1 fΩ m² is 10⁻¹⁵ Ω m². Those sizes and methods are of the cell with 8.16 guests per nm². The clean boundary has the same cutoffs, in its own repeat.", "structure_found_by": "The clean boundary is flat, ordered and at 0 K. 2,755 trials on interatomic potentials, ranked by the learned potential PET-MAD, proposed its forms. r²SCAN relaxed the best in a periodic bicrystal, whose boundaries are about 13 Å apart, and this is the lowest that ended soundly, or the simplest that ties with it. It was then set between two perfect crystals at r²SCAN's lattice, which were held at the offset of that bicrystal's grains, and r²SCAN relaxed the 20 Å between them again, in a slab with about 7 Å or more of each. At 1.17 guests per nm², a learned potential proposed the guest's sites, r²SCAN relaxed 9 of them, and the lowest sound one was taken. Each denser cell starts from that site in a smaller repeat, with no new search, so it needn't be the lowest form at its coverage, and whether it would form wasn't calculated. Every cell was relaxed as a bicrystal with guests at one of its two boundaries, whose grains could part and slide, and then between perfect crystals as the clean one was. The guests are an ordered array, and not a random one. The dilute guest had no moment over 0.1 μB, so no cell has spin.", "tests": "On 15 ordered grain boundaries in 11 conductors, 25 Å of each crystal in the slab changed the resistance by at most 0.5%. Relaxing a region about 10 Å thicker around each of those boundaries changed its resistance by at most 2%. As a second code, SIESTA with TBtrans repeated 200 of our smaller ordered boundaries in PBEsol, on the same structures and by the same formula. Of those, 95 had a guest, and 183 were drawn at random. It gave no result on 2 more. Our DFT code's whole resistance differed from SIESTA's by a median 1.3%, and by at most 20%. In seven null tests, in which the guest was the host's own atom in a shaken supercell, the resistance came within 1.5% of the clean boundary's, and our margin for a real change is twice that. Without the refined run, what the guests add in the main method moved by a median 0.2% of the clean boundary's resistance, and by at most 3%, in 51 cells of 19 cases. A null test at copper's coherent twin was then 3.6% off, so without that run the margin is 7% at a boundary that reflects under a tenth.", "lab_check": "We found no usable measurement of what a known amount of an impurity adds to a boundary's resistance. On elemental metals' clean boundaries this method missed its lab check, as in earlier studies, since real polycrystals resisted up to several times as much.", "the_dilute_site": {"about": "In r²SCAN, PBEsol and RPBE, on r²SCAN's structures, scaled to each method's lattice, at a fixed length and at 0 K. A negative energy favours the boundary over the guest's lowest site in the bulk. In 20 tests, twice the area moved such an energy by about 0.04 eV on average (3 to 6% of the mean size), and by 0.2 eV at most. The lab check above isn't of these energies.", "sort": "in place of Ir", "distance_from_the_boundary's_plane_A": 0.48, "segregation_energy_eV": {"r²SCAN": -0.61, "PBEsol": -0.71, "RPBE": -0.64}}, "by_coverage": [{"guests_per_nm2": 1.17, "guests'_spacing_along_their_rows_and_between_those_A": [9.0, 9.5], "doubts": ["Some of these results are doubtful; see the notes after them."], "results": {"r²SCAN": {"specific_resistance_fOhm_m2": 0.361, "conductance_per_fOhm_m2": 1.174, "perfect_crystal's_ballistic_conductance_per_fOhm_m2": 2.04, "percent_of_channels_reflected": 42.4, "program's_estimate_of_the_k_sum's_error_in_the_conductance_percent": 0.8}, "PBEsol": {"specific_resistance_fOhm_m2": 0.355, "conductance_per_fOhm_m2": 1.187, "perfect_crystal's_ballistic_conductance_per_fOhm_m2": 2.05, "percent_of_channels_reflected": 42.1, "program's_estimate_of_the_k_sum's_error_in_the_conductance_percent": 0.8}, "LAK": {"specific_resistance_fOhm_m2": 0.377, "conductance_per_fOhm_m2": 1.141, "perfect_crystal's_ballistic_conductance_per_fOhm_m2": 2.0, "percent_of_channels_reflected": 43.0, "program's_estimate_of_the_k_sum's_error_in_the_conductance_percent": 0.8}, "PBEsol+SOC": {"no_result": "Its last try ran out of memory. On a GPU, at least one of this record's transmissions in that method had passed its time limit."}}, "clean_boundary's_specific_resistance_fOhm_m2": {"r²SCAN": 0.286, "PBEsol": 0.281, "LAK": 0.3, "PBEsol+SOC": 0.332}, "added_resistance_fOhm_m2": {"r²SCAN": 0.075, "PBEsol": 0.074, "LAK": 0.077}, "added_as_percent_of_the_clean": {"r²SCAN": 26, "PBEsol": 26, "LAK": 26}, "agreement": "All 3 methods with a value have it raise the resistance, by 26%.", "in_r²SCAN": {"guest's_neighbours_within_1.25_times_its_shortest_bonds_A": {"Ir": [1.92, 1.95]}, "widening_over_the_clean_boundary_A": -0.02, "grains'_slide_from_the_start_A": 0.04, "largest_change_in_a_distance_under_3.5_A_from_the_start_A": 0.02, "guest's_Bader_charge_e": -0.82}, "notes_on_the_results": {"doubts": ["In r²SCAN and PBEsol and LAK this cell or the clean one lacks the second, refined self-consistent run, so their difference is less sure."]}}, {"guests_per_nm2": 2.72, "guests'_spacing_along_their_rows_and_between_those_A": [6.1, 6.0], "doubts": ["Some of these results are doubtful; see the notes after them."], "results": {"r²SCAN": {"specific_resistance_fOhm_m2": 0.468, "conductance_per_fOhm_m2": 1.043, "perfect_crystal's_ballistic_conductance_per_fOhm_m2": 2.04, "percent_of_channels_reflected": 48.8, "program's_estimate_of_the_k_sum's_error_in_the_conductance_percent": 0.8}, "PBEsol": {"specific_resistance_fOhm_m2": 0.459, "conductance_per_fOhm_m2": 1.056, "perfect_crystal's_ballistic_conductance_per_fOhm_m2": 2.05, "percent_of_channels_reflected": 48.5, "program's_estimate_of_the_k_sum's_error_in_the_conductance_percent": 0.8}, "LAK": {"specific_resistance_fOhm_m2": 0.489, "conductance_per_fOhm_m2": 1.013, "perfect_crystal's_ballistic_conductance_per_fOhm_m2": 2.01, "percent_of_channels_reflected": 49.5, "program's_estimate_of_the_k_sum's_error_in_the_conductance_percent": 0.8}, "PBEsol+SOC": {"specific_resistance_fOhm_m2": 0.495, "conductance_per_fOhm_m2": 0.9883, "perfect_crystal's_ballistic_conductance_per_fOhm_m2": 1.94, "percent_of_channels_reflected": 48.9, "program's_estimate_of_the_k_sum's_error_in_the_conductance_percent": 0.9}}, "clean_boundary's_specific_resistance_fOhm_m2": {"r²SCAN": 0.286, "PBEsol": 0.281, "LAK": 0.3, "PBEsol+SOC": 0.332}, "added_resistance_fOhm_m2": {"r²SCAN": 0.181, "PBEsol": 0.178, "LAK": 0.189, "PBEsol+SOC": 0.163}, "added_as_percent_of_the_clean": {"r²SCAN": 63, "PBEsol": 63, "LAK": 63, "PBEsol+SOC": 49}, "agreement": "All 4 methods with a value have it raise the resistance, by 49% to 63%.", "in_r²SCAN": {"guest's_neighbours_within_1.25_times_its_shortest_bonds_A": {"Ir": [1.92, 1.95]}, "widening_over_the_clean_boundary_A": -0.04, "grains'_slide_from_the_start_A": 0.15, "largest_change_in_a_distance_under_3.5_A_from_the_start_A": 0.12, "guest's_Bader_charge_e": -0.81}, "notes_on_the_results": {"doubts": ["In PBEsol+SOC this cell or the clean one lacks the second, refined self-consistent run, so their difference is less sure."]}}, {"guests_per_nm2": 8.16, "guests'_spacing_along_their_rows_and_between_those_A": [2.7, 4.5], "doubts": ["Some of these results are doubtful; see the notes after them."], "results": {"r²SCAN": {"specific_resistance_fOhm_m2": 0.848, "conductance_per_fOhm_m2": 0.7466, "perfect_crystal's_ballistic_conductance_per_fOhm_m2": 2.03, "percent_of_channels_reflected": 63.3, "program's_estimate_of_the_k_sum's_error_in_the_conductance_percent": 0.8}, "PBEsol": {"specific_resistance_fOhm_m2": 0.802, "conductance_per_fOhm_m2": 0.7754, "perfect_crystal's_ballistic_conductance_per_fOhm_m2": 2.05, "percent_of_channels_reflected": 62.2, "program's_estimate_of_the_k_sum's_error_in_the_conductance_percent": 0.8}, "LAK": {"specific_resistance_fOhm_m2": 0.904, "conductance_per_fOhm_m2": 0.7121, "perfect_crystal's_ballistic_conductance_per_fOhm_m2": 2.0, "percent_of_channels_reflected": 64.4, "program's_estimate_of_the_k_sum's_error_in_the_conductance_percent": 0.8}, "PBEsol+SOC": {"specific_resistance_fOhm_m2": 0.845, "conductance_per_fOhm_m2": 0.7348, "perfect_crystal's_ballistic_conductance_per_fOhm_m2": 1.94, "percent_of_channels_reflected": 62.1, "program's_estimate_of_the_k_sum's_error_in_the_conductance_percent": 0.8}}, "clean_boundary's_specific_resistance_fOhm_m2": {"r²SCAN": 0.286, "PBEsol": 0.281, "LAK": 0.3, "PBEsol+SOC": 0.332}, "added_resistance_fOhm_m2": {"r²SCAN": 0.561, "PBEsol": 0.521, "LAK": 0.604, "PBEsol+SOC": 0.514}, "added_as_percent_of_the_clean": {"r²SCAN": 196, "PBEsol": 185, "LAK": 201, "PBEsol+SOC": 155}, "agreement": "All 4 methods with a value have it raise the resistance, by 155% to 201%.", "in_r²SCAN": {"guest's_neighbours_within_1.25_times_its_shortest_bonds_A": {"Ir": [1.98, 1.99, 2.04]}, "widening_over_the_clean_boundary_A": -0.39, "grains'_slide_from_the_start_A": 1.74, "largest_change_in_a_distance_under_3.5_A_from_the_start_A": 1.58, "guest's_Bader_charge_e": -0.88}, "notes_on_the_results": {"doubts": ["From its start at the searched site the grains slid by 1.7 Å, and neighbours' distances changed by up to 1.6 Å. So the boundary has changed its form, and the added resistance includes that.", "In the transmission's longer slab r²SCAN leaves a force of 0.11 eV/Å on a relaxed atom."]}}], "the_boundary": {"about": "In r²SCAN, for the clean boundary in the periodic bicrystal. A bond joins atoms within 3.28 Å. An atom is disturbed if its neighbours lie, as a root mean square, over a tenth of the shortest bond from their places in either grain.", "lattice_constants_A": [3.845, 3.845, 3.845], "energy_J_m2": 0.605, "excess_volume_A3_per_A2": 0.13, "repeat's_area_A2": 12.3, "the_boundary's_plane_is": "a mirror", "disturbed_atoms_per_nm2": 24.5, "net_bonds_missing_per_nm2": 8.2, "shortest_distances_A": {"bicrystal": {"Ir–Ir": 2.58}, "bulk": {"Ir–Ir": 2.72}}}, "structure_at_8.16_guests_per_nm2": {"guest's_place_among_the_atoms_between_counted_from_0": 7, "repeat_in_the_plane_A": [[2.7188, 0.0, 0.0], [1.3594, 4.5086, 0.0]], "lower_crystal": {"fills_the_heights_below_A": 2.981, "vectors_A": [[-2.7188, 0.0, 0.0], [1.3594, -4.5086, 0.0], [1.3594, -2.0494, 1.1593]], "atoms_A": [["Ir", 2.039, 3.597, 7.039]]}, "atoms_between_A": [["Ir", 0.679, 0.725, 3.562], ["Ir", 3.398, 3.187, 4.741], ["Ir", 2.039, 1.138, 5.881], ["Ir", 2.039, 3.59, 7.024], ["Ir", 0.679, 1.533, 8.235], ["Ir", 3.398, 4.014, 9.292], ["Ir", 2.039, 1.97, 10.496], ["O", 2.039, 3.401, 11.953], ["Ir", 0.679, 0.786, 12.528], ["Ir", 2.039, 2.615, 13.779], ["Ir", 2.039, 0.218, 14.896], ["Ir", 3.398, 2.281, 16.049], ["Ir", 2.039, 4.304, 17.218], ["Ir", 2.039, 1.848, 18.376], ["Ir", 3.398, 3.908, 19.528], ["Ir", 0.679, 1.441, 20.699], ["Ir", 2.039, 3.488, 21.848]], "upper_crystal": {"fills_the_heights_above_A": 22.436, "vectors_A": [[2.7188, 0.0, 0.0], [-1.3594, 4.5086, 0.0], [-1.3594, 2.0494, 1.1593]], "atoms_A": [["Ir", 2.039, 1.853, 18.379]]}}, "run_times": ["r²SCAN relaxation between two leads, in our DFT code, 2 runs (29 atoms): 38 to 116 s each on 16 vCPUs (AMD EPYC).", "r²SCAN relaxation of a bicrystal and its third vector, in our DFT code, 2 runs (154 atoms): 13 to 23 s each on one H200.", "r²SCAN relaxation between two leads, in our DFT code, 2 runs (87 to 203 atoms): 22 to 37 s each on one H200.", "transmission in our DFT code, with no result as it passed its time limit, 4 runs: 7,204 s each on one H200.", "r²SCAN transmission in our DFT code, in which at least one calculation stopped for want of memory: 250 s on 32 vCPUs (AMD EPYC).", "r²SCAN transmission in our DFT code, 3 runs (43 to 301 atoms): 92 to 2,903 s each on one H200.", "PBEsol transmission in our DFT code, in which at least one calculation stopped for want of memory: 920 s on 32 vCPUs (AMD EPYC).", "PBEsol transmission in our DFT code, 2 runs (129 to 301 atoms): 457 to 1,757 s each on one H200.", "LAK transmission in our DFT code, in which at least one calculation stopped for want of memory: 161 s on 32 vCPUs (AMD EPYC).", "LAK transmission in our DFT code, 3 runs (43 to 301 atoms): 91 to 4,223 s each on one H200.", "transmission in our DFT code, with no result as it ran out of memory, 2 runs: 165 to 172 s each on one H200.", "PBEsol+SOC transmission in our DFT code, in which at least one calculation stopped for want of memory, 4 runs: 4 to 253 s each on 32 vCPUs (AMD EPYC, Intel Xeon).", "PBEsol transmission in our DFT code, 2 runs (43 atoms): 1,139 to 7,277 s each on 32 vCPUs (AMD EPYC).", "PBEsol+SOC transmission in our DFT code, 3 runs (43 to 129 atoms): 225 to 1,622 s each on one H200.", "r²SCAN relaxation of a bicrystal and its third vector, in our DFT code, 4 runs (22 to 66 atoms): 23 to 241 s each on 16 vCPUs (AMD EPYC).", "r²SCAN transmission in our DFT code (43 atoms): 11,511 s on 32 vCPUs (AMD EPYC).", "LAK transmission in our DFT code (43 atoms): 15,610 s on 32 vCPUs (AMD EPYC)."]}